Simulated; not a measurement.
{"formula": "C10H14AgNO6S", "space_group": "P2_1", "property": "electric field gradients and quadrupole couplings", "method": {"name": "r²SCAN+rVV10", "program": "dft", "known_error": "In our tests on 74 crystals, 83 quadrupole couplings of various elements lay typically 10% from the measured ones, and within 25% four times in five, though small ones can be far off."}, "notes": ["The gradients are for atoms at rest. Vzz is the tensor's principal value of largest size. A coupling is the size of eQVzz/h, for the isotope's tabulated quadrupole moment Q (Stone, IAEA, INDC(NDS)-0833, 2021). A site's number counts its element's sites in the structure's order.", "Our tests had no ²H, and no ¹⁴N in a molecule. Where water or a CH₃, NH₃ or NH₄ group turns, a measured coupling is an average, and can be far smaller.", "The remaining notes are on the crystal's structure and ground state.", "r²SCAN+rVV10 puts Cu's and Ag's filled d levels too high, so such a compound's gap is typically 0.6 to 1.1 eV too narrow, and can close."], "caution": "Some of these results are doubtful; see the notes after them.", "structure": {"cell": {"a": 9.161, "b": 8.489, "c": 8.978, "beta": 118.56}, "sites": [["Ag", "2a", 0.2553, -0.0189, 0.2595], ["C", "2a", 0.0606, 0.6267, 0.0716], ["C", "2a", 0.0899, 0.5415, 0.2146], ["C", "2a", 0.1876, 0.6384, 0.0248], ["C", "2a", 0.2392, 0.4573, 0.3059], ["C", "2a", 0.2653, 0.3646, 0.4474], ["C", "2a", 0.3332, 0.5571, 0.1109], ["C", "2a", 0.3626, 0.4592, 0.2503], ["C", "2a", 0.4064, 0.2759, 0.5313], ["C", "2a", 0.4726, 0.7739, 0.5235], ["C", "2a", 0.4958, 0.8615, 0.6628], ["O", "2a", 0.0497, 0.9661, 0.3248], ["O", "2a", 0.2574, 0.6922, 0.6562], ["O", "2a", 0.2356, 0.9775, 0.6736], ["O", "2a", 0.2415, 0.2712, 0.8168], ["O", "2a", 0.4335, 1.0175, 0.1589], ["O", "2a", 0.4357, 0.831, 0.9187], ["N", "2a", 0.0925, 0.1928, 1.0324], ["H", "2a", -0.0036, 0.535, 0.2559], ["H", "2a", 0.0895, 0.284, 0.1035], ["H", "2a", 0.0944, 0.9648, 0.4476], ["H", "2a", 0.0482, 0.3984, 0.7248], ["H", "2a", 0.1628, 0.2159, 0.9749], ["H", "2a", 0.1713, 0.3644, 0.4882], ["H", "2a", 0.1656, 0.7078, 0.9145], ["H", "2a", 0.2467, 0.1689, 0.77], ["H", "2a", 0.4282, 0.9463, 0.0705], ["H", "2a", 0.3659, 0.6967, 0.4635], ["H", "2a", 0.3517, 0.2888, 0.9122], ["H", "2a", 0.4255, 0.2058, 0.6397], ["H", "2a", 0.4257, 0.568, 0.0693], ["H", "2a", 0.5504, 1.0389, 0.2347], ["S", "2a", 0.3445, 0.8376, 0.7323]], "relaxed_in": "r²SCAN+rVV10", "starting_structure": "a measured one from the Crystallography Open Database"}, "values": {"sites": {"Ag": {"Vzz_1e21_V_per_m2": 15.7, "asymmetry": 0.9}, "C1": {"Vzz_1e21_V_per_m2": -2.93, "asymmetry": 0.96}, "C2": {"Vzz_1e21_V_per_m2": 1.53, "asymmetry": 0.14}, "C3": {"Vzz_1e21_V_per_m2": 2.69, "asymmetry": 0.33}, "C4": {"Vzz_1e21_V_per_m2": 2.89, "asymmetry": 0.21}, "C5": {"Vzz_1e21_V_per_m2": 3.01, "asymmetry": 0.27}, "C6": {"Vzz_1e21_V_per_m2": 3.03, "asymmetry": 0.28}, "C7": {"Vzz_1e21_V_per_m2": 2.0, "asymmetry": 0.32}, "C8": {"Vzz_1e21_V_per_m2": 3.21, "asymmetry": 0.22}, "C9": {"Vzz_1e21_V_per_m2": 3.09, "asymmetry": 0.18}, "C10": {"Vzz_1e21_V_per_m2": -2.11, "asymmetry": 0.32}, "O1": {"Vzz_1e21_V_per_m2": -14.4, "asymmetry": 0.64, "isotope": "17O", "quadrupole_coupling_size_MHz": 8.92, "highest_NQR_line_MHz": 2.5}, "O2": {"Vzz_1e21_V_per_m2": 11.8, "asymmetry": 0.08, "isotope": "17O", "quadrupole_coupling_size_MHz": 7.32, "highest_NQR_line_MHz": 2.19}, "O3": {"Vzz_1e21_V_per_m2": 12.6, "asymmetry": 0.02, "isotope": "17O", "quadrupole_coupling_size_MHz": 7.79, "highest_NQR_line_MHz": 2.34}, "O4": {"Vzz_1e21_V_per_m2": -14.0, "asymmetry": 0.79, "isotope": "17O", "quadrupole_coupling_size_MHz": 8.65, "highest_NQR_line_MHz": 2.37}, "O5": {"Vzz_1e21_V_per_m2": -14.4, "asymmetry": 0.67, "isotope": "17O", "quadrupole_coupling_size_MHz": 8.89, "highest_NQR_line_MHz": 2.48}, "O6": {"Vzz_1e21_V_per_m2": 13.1, "asymmetry": 0.17, "isotope": "17O", "quadrupole_coupling_size_MHz": 8.08, "highest_NQR_line_MHz": 2.41}, "N": {"Vzz_1e21_V_per_m2": -6.89, "asymmetry": 0.38, "Vzz_axis": "at 76° to the line to its nearest atom, an H", "isotope": "14N", "quadrupole_coupling_size_MHz": 3.4, "highest_NQR_line_MHz": 2.88}, "H1": {"Vzz_1e21_V_per_m2": 2.81, "asymmetry": 0.1, "isotope": "2H", "quadrupole_coupling_size_MHz": 0.194, "highest_NQR_line_MHz": 0.151}, "H2": {"Vzz_1e21_V_per_m2": 3.6, "asymmetry": 0.16, "isotope": "2H", "quadrupole_coupling_size_MHz": 0.249, "highest_NQR_line_MHz": 0.196}, "H3": {"Vzz_1e21_V_per_m2": 3.61, "asymmetry": 0.13, "isotope": "2H", "quadrupole_coupling_size_MHz": 0.249, "highest_NQR_line_MHz": 0.195}, "H4": {"Vzz_1e21_V_per_m2": 3.65, "asymmetry": 0.13, "isotope": "2H", "quadrupole_coupling_size_MHz": 0.252, "highest_NQR_line_MHz": 0.197}, "H5": {"Vzz_1e21_V_per_m2": 3.17, "asymmetry": 0.17, "isotope": "2H", "quadrupole_coupling_size_MHz": 0.219, "highest_NQR_line_MHz": 0.174}, "H6": {"Vzz_1e21_V_per_m2": 2.85, "asymmetry": 0.07, "isotope": "2H", "quadrupole_coupling_size_MHz": 0.197, "highest_NQR_line_MHz": 0.151}, "H7": {"Vzz_1e21_V_per_m2": 2.85, "asymmetry": 0.08, "isotope": "2H", "quadrupole_coupling_size_MHz": 0.197, "highest_NQR_line_MHz": 0.151}, "H8": {"Vzz_1e21_V_per_m2": 3.63, "asymmetry": 0.12, "isotope": "2H", "quadrupole_coupling_size_MHz": 0.251, "highest_NQR_line_MHz": 0.196}, "H9": {"Vzz_1e21_V_per_m2": 3.42, "asymmetry": 0.14, "isotope": "2H", "quadrupole_coupling_size_MHz": 0.236, "highest_NQR_line_MHz": 0.186}, "H10": {"Vzz_1e21_V_per_m2": 2.83, "asymmetry": 0.06, "isotope": "2H", "quadrupole_coupling_size_MHz": 0.195, "highest_NQR_line_MHz": 0.149}, "H11": {"Vzz_1e21_V_per_m2": 3.73, "asymmetry": 0.11, "isotope": "2H", "quadrupole_coupling_size_MHz": 0.258, "highest_NQR_line_MHz": 0.201}, "H12": {"Vzz_1e21_V_per_m2": 2.91, "asymmetry": 0.06, "isotope": "2H", "quadrupole_coupling_size_MHz": 0.201, "highest_NQR_line_MHz": 0.154}, "H13": {"Vzz_1e21_V_per_m2": 2.88, "asymmetry": 0.06, "isotope": "2H", "quadrupole_coupling_size_MHz": 0.199, "highest_NQR_line_MHz": 0.152}, "H14": {"Vzz_1e21_V_per_m2": 3.83, "asymmetry": 0.12, "isotope": "2H", "quadrupole_coupling_size_MHz": 0.265, "highest_NQR_line_MHz": 0.206}, "S": {"Vzz_1e21_V_per_m2": 1.74, "asymmetry": 0.64, "isotope": "33S", "quadrupole_coupling_size_MHz": 2.91, "highest_NQR_line_MHz": 1.55}}}, "ground_state": {"method": "r²SCAN+rVV10", "program": "dft", "energy_above_hull_meV_per_atom": 179, "magnetic_order": "none"}, "notes_on_the_results": {"notes": ["By Löwdin's projections, N's p orbital along the axis of Vzz holds 1.68 electrons, and the two across it 1.28 each on average. These counts move charge from anions to cations, so they compare only between sites with like neighbours, and to about 0.03 electron. In our tests such counts followed large changes of a gradient, but not always those of about 10%.", "Where the asymmetry is near 1, Vzz's sign and axis say little.", "The remaining notes are on the crystal's structure and ground state.", "The crystal's relaxation moved far from the starting structure.", "Its volume ends 10% smaller and its cell's c ends 6% shorter than in the measured structure from which it began. The calculation leaves out thermal and zero-point expansion."]}, "run_times": {"this_property": ["r²SCAN+rVV10 single point with electric field gradients (66 atoms, 72 k-points): 38 s on 16 vCPUs (Intel Xeon).", "r²SCAN+rVV10 single point (66 atoms, 72 k-points): 67 s on 16 vCPUs (Intel Xeon).", "Together these used 28 vCPU-minutes."]}}